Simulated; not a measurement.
{"formula": "Pb2NiCl6", "space_group": "P2_1/c", "property": "orbital make-up of the electronic states", "method": {"name": "r²SCAN+U+rVV10 (U = 2.4 eV on Ni), with Löwdin's projections of the states", "program": "our DFT code", "known_error": "In our tests on eleven compounds of Cr to Ni, VASP's U, which acts on other orbitals than our DFT code's, gave the d states 1 to 9 points more of the valence edge, in one made the lowest empty state another band's, and moved the d states' centre up by up to 0.4 eV and the anion's p down by up to 0.6 in the five where those were compared, while another choice of orbitals often changes a share by 10 to 60% of itself."}, "notes": ["Our DFT code projects the states on free atoms' orbitals, made orthogonal by Löwdin's method, and our own script averages over energy, so counts and shares are approximate.", "A shell's centre is the mean energy of the middle 80% of its filled states, over all its element's atoms, and its marks are the means around their 10% and 90% points. Its count includes its share of the bonds, so a formally empty shell has one too.", "Energies are from the valence-band top, and states are counted down to −12 eV, or −17 for Pb 6s, Pb 6p and Cl 3p. A shell may have gaps between its marks, so its centre is a mean and needn't be a level. Weight in a distant band can pull a mark far out, and the centre too.", "The U lowers the filled states of the shell that it acts on and raises the empty ones, so these figures depend on its size.", "The shares of the highest filled and the lowest empty state are means over any states that are degenerate with them. Those within 0.3 eV can differ, since a flatter band nearby can outweigh that state.", "The rest of the states lies in shells that aren't named, such as most elements' outer s, or in no orbital, as between the atoms. Most metals' empty p shells aren't projected on, so their neighbours' counts and shares take in part of that weight.", "These states are calculated without spin–orbit coupling, which would split Pb 6p.", "The remaining notes are on the crystal's structure and ground state.", "In our tests on five chlorides and bromides, the gap in r²SCAN with a U was up to 1.5 eV too narrow.", "With spin–orbit coupling a gap in r²SCAN+U+rVV10 is usually too narrow, so it needn't be nearer the real one than the gap without.", "r²SCAN+U+rVV10 can choose the wrong magnetic order, or give one to a crystal that really has none."], "caution": "The crystal's structure or ground state is in some doubt; see the notes after the results.", "structure": {"cell": {"a": 6.423, "b": 7.379, "c": 11.057, "beta": 124.17}, "sites": [["Pb", "4e", 0.275, 0.1007, 0.7476], ["Ni", "2a", 0, 0, 0], ["Cl", "4e", 0.1462, 0.0241, 0.2512], ["Cl", "4e", 0.2131, 0.7085, 0.0516], ["Cl", "4e", 0.3627, 0.1665, 0.0481]], "relaxed_in": "r²SCAN+U+rVV10 (U = 2.4 eV on Ni)", "starting_structure": "a calculated one from the Alexandria database"}, "values": {"filled_shells": {"Pb 6s": {"electrons_per_atom": 2.0, "centre_eV": -5.8, "lower_mark_eV": -7.2, "upper_mark_eV": -0.5}, "Pb 6p": {"electrons_per_atom": 1.2, "centre_eV": null, "lower_mark_eV": null, "upper_mark_eV": -1.3}, "Ni 3d": {"electrons_per_atom": 8.3, "centre_eV": -2.97, "lower_mark_eV": -4.8, "upper_mark_eV": -1.1}, "Cl 3p": {"electrons_per_atom": 5.5, "centre_eV": -1.76, "lower_mark_eV": -3.8, "upper_mark_eV": -0.4}}, "shares_within_0.3_eV_of_the_valence_band_top_percent": {"Cl 3p": 82, "Pb 6s": 10, "Ni 3d": 7, "Pb 6p": 1, "the rest": 1}, "shares_within_0.3_eV_of_the_conduction_band_bottom_percent": {"Ni 3d": 79, "Cl 3p": 15, "Pb 6p": 3, "the rest": 3}, "shares_of_the_highest_filled_state_percent": {"Cl 3p": 80, "Pb 6s": 15, "Ni 3d": 4, "the rest": 1}, "shares_of_the_lowest_empty_state_percent": {"Ni 3d": 77, "Cl 3p": 12, "Pb 6p": 7, "the rest": 4}}, "ground_state": {"method": "r²SCAN+U+rVV10", "program": "our DFT code", "energy_above_hull_meV_per_atom": 9, "magnetic_order": "antiferromagnetic", "kind_of_order_is_decided_in_this_method": false}, "notes_on_the_results": {"notes": ["Part of Pb 6p lies far down, among the s bands, which pull its lower mark down to −14.2 eV, and can pull its centre too, which comes out at −4.51 eV, so neither is given as a value.", "The remaining notes are on the crystal's structure and ground state.", "The magnetic order is undecided, since the lowest states are too close to rank with confidence.", "The gap depends on the order: in r²SCAN+U+rVV10 and on the same k-points, another state, with a net moment of 2.0 μB per formula unit, has a gap that is 0.08 eV narrower."]}, "run_times": {"this_property": ["Our DFT code, r²SCAN+U+rVV10 single point with density of states (18 atoms, 48 k-points, 432-point k-mesh for the density of states, spin-polarised): 5.7 min on 16 vCPUs (Intel Xeon)."]}}